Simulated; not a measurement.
{"formula": "Ba6As3O2", "space_group": "I4/mmm", "property": "optical response and colour of a metal", "method": {"name": "r²SCAN+rVV10", "program": "dft", "known_error": "In our tests on 21 metals, its reflectance near 633 nm missed the measured one by 4 percentage points in the median, but by 19 to 28 in copper, TiN and AuAl₂, and in an earlier test by 38 in VN."}, "notes": ["The spectrum is that of independent particles, without local fields or spin–orbit coupling. The free electrons' damping isn't calculated, but taken as 0.1 eV. The transitions between bands are smeared by 0.1 eV, and their lifetimes, which would smooth peaks and dips, are left out.", "A reflectance is a flat surface's at normal incidence, and the colour is that of its mirror reflection in daylight. They and ε are means over polarisations. The film is free-standing and has that mean ε, and the sunlight is AM1.5G. The sphere is far smaller than the wavelength, and a value for a range is a mean over photon energy.", "The lowest plasmon is taken as the first energy at which ε₁ rises through zero with an ε₂ under 2, or under 5 if that zero is sharp. The strongest peak of energy loss can lie far higher."], "values": {"unscreened_plasma_energy_of_free_electrons_eV": 1.49, "least_unscreened_plasma_energy_over_polarisations_eV": 0.48, "polarisation_of_plasmon_and_onset": "across c", "lowest_plasmon_eV": 0.92, "interband_onset_eV": null, "width_of_clear_window_above_plasmon_eV": 0.95, "reflectance_percent": {"450 nm": 27, "550 nm": 23, "633 nm": 19, "650 nm": 18}, "permittivity_at_633_nm": {"ε1": 6.2, "ε2": 1.1}, "interband_ε2": {"0.5 eV": 12, "0.75 eV": 4.8, "1 eV": 2.8, "1.25 eV": 1.1, "1.5 eV": 0.03, "2 eV": 1.1, "3 eV": 4.6, "5 eV": 5.4}, "colour_CIELAB": {"L*": 54, "a*": -4, "b*": -6, "C*": 7}, "sunlight_absorbed_by_an_opaque_piece_percent": 76, "daylight_through_a_10_nm_film_percent": 74, "width_of_hyperbolic_range_eV": 0.0, "absorption_of_a_small_sphere_in_water_um2_per_um3": {"400 to 700 nm": 6.4, "700 to 1350 nm": 4.6}, "mean_interband_ε2_from_800_to_2500_nm": 3.4}, "structure": {"cell": {"a": 5.171, "c": 26.309}, "sites": [["Ba", "4e", 0, 0, 0.3008], ["Ba", "8g", 0, 0.5, 0.0835], ["As", "2a", 0, 0, 0], ["As", "4e", 0, 0, 0.1718], ["O", "4e", 0, 0, 0.3956]], "relaxed_in": "r²SCAN+rVV10", "starting_structure": "a calculated one from the Alexandria database"}, "ground_state": {"method": "r²SCAN+rVV10", "program": "dft", "energy_above_hull_meV_per_atom": 59, "magnetic_order": "none"}, "notes_on_the_results": {"notes": ["The free electrons' plasma energy is 1.49 eV (1.8 across c and 0.5 along c). The plasmon is given for light polarised across c, where the crystal conducts best. With the transitions between bands, the lowest plasmon lies at 0.92 eV, where that polarisation's ε₁ rises through zero and ε₂, with the free electrons' part, is 0.87. By axis, the lowest plasmons are: 0.92 eV across c and 1.36 eV along c.", "Up to 8 eV, the mean ε₂ of the transitions between bands has local peaks of 6.6 at 3.5 eV and 7.6 at 4.4 eV. For light polarised across c, the ε₂ of the transitions between bands is already over 1 at 0.3 eV, the lowest energy that is looked at, so no onset is given. But it falls under 1 higher up. Counting only energies below 5 eV, it stays there longest from 0.79 eV, and that stretch ends at 1.87 eV. It stays under 1 from the plasmon up to 1.87 eV, which is a clear window of 0.95 eV.", "At 633 nm, depending on the polarisation, it reflects 20% across c and 16% along c, a contrast of 4 points.", "Between 0.5 and 5 eV, a small sphere of it in water absorbs with its most prominent peak at 0.75 eV, where its cross-section for each volume is 30 μm² per μm³ and ε is −3.2 + 1.9i. By 5 eV that cross-section has risen further, to 46. The sphere's plasmon needs ε₁ near −3.5 and a small ε₂.", "From 0.92 eV to 1.35 eV, ε₁ is negative for one polarisation and positive for another, and that is the widest of several such stretches. But to count as hyperbolic it has to be larger in size than ε₂ in both, and no such range is 0.05 eV wide. Within that stretch it comes nearest at 1.08 eV, where ε is 2.0 + 0.71i across c and −2.1 + 5.7i along c."]}, "run_times": {"this_property": ["r²SCAN+rVV10 single point with independent-particle optics (11 atoms, 243 k-points, 184 bands, k·p interpolation between the k-points): 2.3 min on 4 vCPUs (AMD EPYC)."]}}